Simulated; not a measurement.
{"guest": "Ge", "face": "Cu(111)", "about": "Ge in place of Cu, from the face inwards. That bears on whether it gathers at the face of a growing film of Cu, or is buried in it.", "method": "Plane-wave PAW DFT in VASP 6.6.1, with its usual datasets at 450 eV. rev-vdW-DF2 made the structures, from the proposals of the learned potential PET-MAD. RPBE, BEEF-vdW and r²SCAN+rVV10 are single points on those, with all lengths scaled to each one's own lattice. The face is an ideal one, in a small cell with no other defect, and energies are electronic unless they say otherwise. The slab is Cu54, 10.4 Å thick with its lowest 18 atoms held, in a cell of 0.51 nm² by 23.9 Å. Its k-mesh is 3×3 for structures and 7×7 for energies, which are extrapolated from a Gaussian smearing of 0.2 eV, and have a dipole correction. The slab's runs have no spin, and each state was tested for a magnet from one start in rev-vdW-DF2. Against rev-vdW-DF2's, lengths are +2.0% in RPBE, +1.6% in BEEF-vdW, -1.0% in r²SCAN+rVV10. The guest is counted from solid Ge, and the atom that it replaces from solid Cu.", "search": "One Cu atom was replaced in each of 3 of its planes. At each site, PET-MAD relaxed 32 starts up to 1.5 Å off the site, and DFT the lowest one or two that stayed within 2.4 Å of it and left the other atoms on theirs. Any structure in which whole planes of the film had slid was set aside, even if lower, since these values are for the unfaulted film. The guest may be lower between the atoms, on top of the face, or where a neighbour has filled the site, none of which is sought here, and nor is any barrier.", "known_errors": ["Our check against measurements, mostly quoted ones, had only lone atoms in pure metals, with no halogen and only two on a lattice site. It added the interstitials' zero-point energies. For the deepest H's energy against the enthalpy of solution in the bulk, in 14 cases (H), rev-vdW-DF2 was off by a mean 0.11 eV (24% of their mean size), and by 21% in the changes between them, which met our mark. The first figure is 42% in RPBE, 52% in BEEF-vdW and 23% in r²SCAN+rVV10. For the face's state against the deepest, beside the enthalpy of segregation, in 15 cases (C, S, Si and H), rev-vdW-DF2 was off by a mean 0.29 eV (23% of their mean size), and by 56% in the changes between them, which missed our mark. The first figure is 25% in RPBE, 25% in BEEF-vdW and 30% in r²SCAN+rVV10. Those on a lattice site were off by 0.70 eV (50%) and 0.75 eV (79%), against measurements that we had marked beforehand as weak.", "In random samples, the differences between a case's states and tops moved by a mean 0.01 eV (1% of their mean size) and at most 0.10 eV, in 174 cases, with two more k-points each way in rev-vdW-DF2. Lone atoms' formation energies then moved by a mean 0.01 eV (1% of their mean size) and at most 0.14 eV, in 171 cases. The Bader charges' grid wasn't tested.", "Our DFT code, a second code with its own datasets, differed on the energies between states and tops by a mean 0.02 eV (1% of their mean size) and at most 0.14 eV, in 122 cases, and in r²SCAN+rVV10 by a mean 0.02 eV (1% of their mean size) and at most 0.15 eV, in 122 cases. It didn't repeat the formation energies.", "On lattice sites, a larger slab moved those differences in rev-vdW-DF2 by a mean 0.11 eV (13% of their mean size) and at most 0.53 eV, in 18 cases, and the formation energies by a mean 0.09 eV (5% of their mean size) and at most 0.59 eV, in 20 cases.", "Between the atoms, a larger slab moved those differences in rev-vdW-DF2 by a mean 0.08 eV (4% of their mean size) and at most 0.37 eV, in 9 cases, and the formation energies by a mean 0.05 eV (4% of their mean size) and at most 0.20 eV, in 9 cases.", "With three times the starts, on the same potential, 1 of 119 states and 1 of 15 tops were new or over 0.05 eV lower."], "sites": [{"site_under_the_outermost_atoms_Å": 0.0, "the_guest_lies": "in the site", "formation_energy_eV": {"rev-vdW-DF2": -0.64, "RPBE": -0.55, "BEEF-vdW": -0.51, "r²SCAN+rVV10": -0.78, "range": "0.27 eV, 44% of their mean size", "signs": "agree"}, "energy_over_that_at_4.1_Å_eV": {"rev-vdW-DF2": -0.67, "RPBE": -0.57, "BEEF-vdW": -0.56, "r²SCAN+rVV10": -0.77, "range": "0.21 eV, 33% of their mean size", "signs": "agree"}, "in_rev-vdW-DF2": {"move_off_the_site_Å": 0.3, "height_over_the_clean_face's_outermost_atoms_Å": 0.3, "nearest_neighbours_Å": {"Cu": [2.57, 2.57, 2.57, 2.57, 2.57, 2.57, 2.78, 2.78, 2.78]}, "bader_charge_e": -0.01, "largest_move_of_a_film_atom_Å": 0.02, "it_and_its_neighbours_Å": "Ge 0.00 0.00 0.30; Cu 2.55 0.00 0.01; Cu 1.28 2.21 0.01; Cu -2.55 0.00 0.01; Cu -1.28 -2.21 0.01; Cu -1.28 2.21 0.01; Cu 1.28 -2.21 0.01; Cu -1.26 0.73 -2.07; Cu 0.00 -1.46 -2.07; Cu 1.26 0.73 -2.07"}}, {"site_under_the_outermost_atoms_Å": 2.1, "the_guest_lies": "in the site", "formation_energy_eV": {"rev-vdW-DF2": 0.09, "RPBE": 0.1, "BEEF-vdW": 0.12, "r²SCAN+rVV10": 0.08, "range": "0.04 eV, of values near zero", "signs": "agree"}, "energy_over_that_at_4.1_Å_eV": {"rev-vdW-DF2": 0.06, "RPBE": 0.07, "BEEF-vdW": 0.07, "r²SCAN+rVV10": 0.09, "range": "0.03 eV, of values near zero", "signs": "agree"}, "in_rev-vdW-DF2": {"move_off_the_site_Å": 0.0, "height_over_the_clean_face's_outermost_atoms_Å": -2.06, "nearest_neighbours_Å": {"Cu": [2.57, 2.57, 2.57, 2.57, 2.57, 2.57, 2.57, 2.57, 2.57, 2.59, 2.59, 2.59]}, "bader_charge_e": 0.06, "largest_move_of_a_film_atom_Å": 0.06, "it_and_its_neighbours_Å": "Ge 0.00 0.00 -2.06; Cu -2.57 0.00 -2.05; Cu 2.57 0.00 -2.05; Cu 1.28 -2.23 -2.05; Cu 1.29 2.23 -2.05; Cu -1.29 2.22 -2.05; Cu -1.28 -2.23 -2.05; Cu 0.00 -1.49 -4.16; Cu 1.29 0.74 -4.16; Cu -1.29 0.74 -4.16; Cu 0.00 1.48 0.06; Cu 1.28 -0.74 0.06; Cu -1.28 -0.74 0.06"}}, {"site_under_the_outermost_atoms_Å": 4.1, "the_guest_lies": "in the site", "formation_energy_eV": {"rev-vdW-DF2": 0.03, "RPBE": 0.03, "BEEF-vdW": 0.05, "r²SCAN+rVV10": -0.01, "range": "0.06 eV, of values near zero", "signs": "too near zero to tell"}, "in_rev-vdW-DF2": {"move_off_the_site_Å": 0.01, "height_over_the_clean_face's_outermost_atoms_Å": -4.14, "nearest_neighbours_Å": {"Cu": [2.57, 2.57, 2.57, 2.57, 2.57, 2.57, 2.57, 2.58, 2.58, 2.58, 2.58, 2.58]}, "bader_charge_e": 0.03, "largest_move_of_a_film_atom_Å": 0.03, "it_and_its_neighbours_Å": "Ge 0.00 0.00 -4.14; Cu 1.29 2.23 -4.14; Cu 2.57 0.00 -4.14; Cu -1.29 2.23 -4.14; Cu -2.57 0.00 -4.14; Cu 1.29 -2.23 -4.14; Cu -1.29 -2.23 -4.14; Cu 0.00 -1.48 -6.24; Cu -1.28 0.74 -6.24; Cu 1.29 0.74 -6.24; Cu 0.00 1.49 -2.04; Cu -1.29 -0.74 -2.04; Cu 1.29 -0.74 -2.04"}}], "run_times": ["rev-vdW-DF2 single points on a crystal at several volumes in VASP, 2 runs (1 to 2 atoms): 406 to 756 s each on 16 vCPUs (AMD EPYC).", "RPBE single points on a crystal at several volumes in VASP, 2 runs (1 to 2 atoms): 24 to 40 s each on 16 vCPUs (AMD EPYC).", "BEEF-vdW single points on a crystal at several volumes in VASP, 2 runs (1 to 2 atoms): 333 to 414 s each on 16 vCPUs (AMD EPYC).", "r²SCAN+rVV10 single points on a crystal at several volumes in VASP, 2 runs (1 to 2 atoms): 81 to 207 s each on 16 vCPUs (AMD EPYC).", "a search with the learned potential PET-MAD, 4 runs (54 atoms): 36 to 60 s each on 16 vCPUs (AMD EPYC, Intel Xeon).", "rev-vdW-DF2 relaxation of a slab in VASP, with the learned potential PET-MAD choosing the steps, 5 runs (54 atoms): 418 to 704 s each on 16 vCPUs (AMD EPYC).", "rev-vdW-DF2 single point on a slab in VASP, with Bader's charges by critic2, 4 runs (54 atoms): 702 to 1,559 s each on 16 vCPUs (AMD EPYC).", "RPBE, BEEF-vdW and r²SCAN+rVV10 single points on a slab in VASP, 4 runs (54 atoms): 4,662 to 7,851 s each on 16 vCPUs (AMD EPYC).", "rev-vdW-DF2 test for spin in VASP, 4 runs (54 atoms): 885 to 1,256 s each on 16 vCPUs (AMD EPYC)."]}